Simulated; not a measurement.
{"formula": "NiTa2O6", "space_group": "P4_2/mnm", "property": "relaxed structure and ground state", "method": {"name": "r²SCAN+D3", "program": "dft", "in_general": "The crystal is relaxed with density functional theory in a plane-wave PAW code, using r²SCAN+D3, with spin. That is r²SCAN, a meta-GGA functional, with the D3(BJ) correction for dispersion forces. DFT starts from a learned potential's guess (PET-MAD or PET-OMat) where that lies near the starting structure, and from the starting structure too where the guess goes far. A few collinear magnetic orders are tried wherever a moment survives, and the relaxation keeps the starting symmetry unless such an order lowers it. All this is at 0 K, for perfectly ordered crystals, without zero-point energy, spin–orbit coupling or a Hubbard U. D3 adds an attraction between pairs of atoms, whose strength goes by their elements and their numbers of neighbours. It is used with Becke–Johnson damping and without its three-body term. D4 has one, but its pair terms differ too, since they depend on charges and have other fitted numbers. In the binding between layers, chains or molecules, that difference outweighed the triples in about half of 38 crystals that we compared. For some elements the pairs' strength can change abruptly with the number of neighbours, which put steps of up to 75 meV per atom in the energies of their measured crystals as we scaled the cells. Such steps turned up with Cr, Mn, Fe, Co, Ni, Ge, Mo, Tc, Ru, Pd, In, Sn, W, Re, Tl and Pb, though seldom with some of them."}, "notes": ["The dispersion term of r²SCAN+D3 can change abruptly with an atom's number of neighbours. As we scaled measured crystals' cells, this put steps of up to 15 meV per atom in the energies of some with Ni. We didn't check this crystal or its elements' references for such a step. One could make its cell and energy wrong."], "structure": {"cell": {"a": 4.715, "c": 9.073}, "sites": [["Ni", "2a", 0, 0, 0], ["Ta", "4e", 0, 0, 0.3313], ["O", "4f", 0.3087, 0.3087, 0], ["O", "8j", 0.2974, 0.2974, 0.3266]], "relaxed_in": "r²SCAN+D3", "starting_structure": "a measured one from the Crystallography Open Database", "before_relaxation": {"space_group": "P4_2/mnm", "cell": {"a": 4.722, "c": 9.15}, "sites": [["Ni", "2a", 0, 0, 0], ["Ta", "4e", 0, 0, 0.3316], ["O", "4f", 0.307, 0.307, 0], ["O", "8j", 0.297, 0.297, 0.327]]}}, "values": {"volume_Å3_per_atom": 11.21, "density_g_per_cm3": 8.5, "formation_energy_eV_per_atom": -2.703, "band_gap_eV": 2.77, "least_direct_gap_eV": 2.77, "magnetic_order": "antiferromagnetic", "net_spin_moment_μB_per_formula_unit": 0.0, "largest_atomic_spin_moment_μB": 1.65}, "measured": ["Measured at an unlisted temperature: a = 4.722 Å and c = 9.150 Å (Müller-Buschbaum and Wichmann, Zeitschrift für anorganische und allgemeine Chemie, 1986; COD 2002356). The relaxed volume is 1.1% smaller. In the measured cell, the relaxed fractional coordinates put every atom within 0.02 Å of its measured place."], "notes_on_the_results": {"notes": ["Relaxed NiTa₂O₆: space group P4_2/mnm, 18 atoms in the primitive cell, 11.21 Å³ per atom, 8.50 g/cm³", "Neighbours: Ni has 6 O (2 at 2.06 and 4 at 2.07 Å) [NiO₆ octahedron, angles 81 to 99°]. Ta has 6 O (2 at 1.97, 2 at 1.98 and 2 at 1.99 Å) [TaO₆ octahedron, angles 80 to 97°]. O1 has 2 Ta at 1.99 Å and 1 Ni at 2.06 Å. O2 has 2 Ta at 1.97 and 1.98 Å and 1 Ni at 2.07 Å. The shortest Ni–Ta distance is 3.01 Å and Ta–Ta 3.06 Å.", "Formation energy: −2.703 eV per atom, from ferromagnetic fcc Ni (space group Fm-3m), bcc Ta (space group Im-3m) and O₂ molecules.", "Magnetism: antiferromagnetic, with no net moment. Spins are opposed in half of the Ni–Ni pairs at 4.72 Å and in half at 5.63 Å. The spins form (100) layers 2.4 Å apart, two up and two down. The moments within atomic spheres, whose radii are about 0.4 of each atom's shortest bond and so grow with it, are Ni ±1.65, O2 ±0.04 μB.", "This is the lowest state found from six collinear starts. On the structure relaxed from parallel spins, rougher runs with fewer k-points give the states these energies in meV per Ni, by the share of Ni–Ni pairs that are opposed: this order (half at 4.72 Å and half at 5.63 Å), −7.0; parallel, 0; none at 4.72 Å and half at 5.63 Å, +0.1; all at 4.72 Å and half at 5.63 Å, +0.2. With the full k-points, and relaxed only where that promised a gain, this state lies 6.9 meV per Ni below parallel spins. Relaxing this order promised next to no gain, so its structure is the one to which the parallel start relaxed. The list leaves out further states, from +0.3 up.", "Band gap (r²SCAN+D3): 2.77 eV, direct. That is in the zone of the magnetic cell, which is twice as large as the crystal's primitive cell and folds its bands."]}, "run_times": {"this_calculation": ["r²SCAN+D3 single point, 9 runs: from 8 s (18 atoms, 36 k-points, light settings) to 79 s (18 atoms, 192 k-points, spin-polarised) on 4 vCPUs (AMD EPYC), summing to 6.0 min.", "r²SCAN+D3 single point, 3 runs (spin-polarised): from 9 s (36 atoms, 32 k-points, light settings) to 31 s (36 atoms, 96 k-points) on 16 vCPUs (AMD EPYC), summing to 52 s.", "r²SCAN+D3 relaxation (18 atoms, 75 k-points, spin-polarised, 6 steps): 18 s on 16 vCPUs (AMD EPYC).", "r²SCAN+D3 single point with band energies, 3 runs (36 atoms, 96 k-points, spin-polarised): from 50 s (bands at 22 k-points) to 1.8 min (bands at 10 k-points) on 16 vCPUs (AMD EPYC), summing to 3.9 min.", "s-dftd3, D3 dispersion energies at several volumes (18 atoms): 1 s on 4 vCPUs (AMD EPYC).", "Together these used 1.8 vCPU-hours."]}}